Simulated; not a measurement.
{"formula": "Mg6Pd2In", "space_group": "Immm", "property": "optical response and colour of a metal", "method": {"name": "r²SCAN", "program": "dft", "known_error": "In our tests on 21 metals, its reflectance near 633 nm missed the measured one by 4 percentage points in the median, but by 19 to 28 in copper, TiN and AuAl₂, and in an earlier test by 38 in VN."}, "notes": ["The spectrum is that of independent particles, without local fields or spin–orbit coupling. The free electrons' damping isn't calculated, but taken as 0.1 eV. The transitions between bands are smeared by 0.1 eV, and their lifetimes, which would smooth peaks and dips, are left out.", "A reflectance is a flat surface's at normal incidence, and the colour is that of its mirror reflection in daylight. They and ε are means over polarisations. The film is free-standing and has that mean ε, and the sunlight is AM1.5G. The sphere is far smaller than the wavelength, and a value for a range is a mean over photon energy.", "The lowest plasmon is taken as the first energy at which ε₁ rises through zero with an ε₂ under 2, or under 5 if that zero is sharp. The strongest peak of energy loss can lie far higher. Over 8 eV ε₁ often grazes zero, so the plasmon can be many eV wide, and another zero could have counted. Its energy hasn't been tested against measurement."], "values": {"unscreened_plasma_energy_of_free_electrons_eV": 4.64, "least_unscreened_plasma_energy_over_polarisations_eV": 4.2, "polarisation_of_plasmon_and_onset": "along b", "lowest_plasmon_eV": 10.48, "interband_onset_eV": null, "reflectance_percent": {"450 nm": 74, "550 nm": 78, "633 nm": 80, "650 nm": 80}, "permittivity_at_633_nm": {"ε1": -21, "ε2": 15}, "interband_ε2": {"0.5 eV": 124, "0.75 eV": 82, "1 eV": 53, "1.25 eV": 38, "1.5 eV": 28, "2 eV": 14, "3 eV": 6.0, "5 eV": 2.7}, "plasmonic_quality_−ε1/ε2_at_633_nm": 1.4, "colour_CIELAB": {"L*": 91, "a*": 0, "b*": 3, "C*": 3}, "sunlight_absorbed_by_an_opaque_piece_percent": 21, "daylight_through_a_10_nm_film_percent": 27, "width_of_hyperbolic_range_eV": 0.0, "absorption_of_a_small_sphere_in_water_um2_per_um3": {"400 to 700 nm": 15, "700 to 1350 nm": 2.5}, "mean_interband_ε2_from_800_to_2500_nm": 59}, "structure": {"cell": {"a": 8.543, "b": 8.739, "c": 9.77}, "sites": [["Mg", "8l", 0, 0.1962, 0.1606], ["Mg", "8m", 0.2949, 0, 0.2479], ["Mg", "8n", 0.3141, 0.2967, 0], ["Pd", "4e", 0.1749, 0, 0], ["Pd", "4i", 0, 0, 0.3593], ["In", "2b", 0, 0.5, 0.5], ["In", "2d", 0.5, 0, 0.5]], "relaxed_in": "r²SCAN", "starting_structure": "a calculated one from the Alexandria database"}, "ground_state": {"method": "r²SCAN", "program": "dft", "energy_above_hull_meV_per_atom": 21, "magnetic_order": "none"}, "notes_on_the_results": {"notes": ["The free electrons' plasma energy is 4.64 eV (4.2 along a, 5.0 along b and 4.7 along c). The plasmon is given for light polarised along b, where the crystal conducts best. With the transitions between bands, the lowest plasmon lies at 10.48 eV, where that polarisation's ε₁ rises through zero and ε₂, with the free electrons' part, is 0.77.", "For light polarised along b, the ε₂ of the transitions between bands is already over 1 at 0.3 eV, the lowest energy that is looked at, so no onset is given. A clear window, in which it stays under 1 just above the plasmon, is looked for only where the plasmon lies under 5 eV.", "At 633 nm, depending on the polarisation, it reflects 77% along a, 83% along b and 80% along c, a contrast of 5 points by the unrounded values.", "The absorption of a small sphere of it in water has no strong, clear peak between 0.5 and 5 eV, but rises to 201 μm² per μm³ by 5 eV. The sphere's plasmon needs ε₁ near −3.5 and a small ε₂."]}, "run_times": {"this_property": ["r²SCAN single point with independent-particle optics (18 atoms, 192 k-points, 48-point k-mesh for the optics, 235 bands, k·p interpolation between the k-points): 47 s on 16 vCPUs (AMD EPYC)."]}}